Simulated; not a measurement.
{"formula": "C18H10Ca2CuO14", "space_group": "P-1", "property": "band gap", "method": {"name": "HSE06, without phonons or spin–orbit coupling", "program": "dft", "known_error": "In our tests on nine magnetic oxides of copper, HSE06's gap was always wider than the measured one, by 1.4 eV on average."}, "notes": ["Excitations within a partly filled d shell can absorb light far below this gap.", "Coordinates of k are in the reciprocal axes of the conventional cell.", "The remaining notes are on the crystal's structure and ground state.", "r²SCAN binds monovalent Cu in oxides too weakly against divalent Cu and the metal, by about 0.1 eV for each Cu atom in our test against measurement. So it makes Cu₂O unstable against CuO and Cu, though the real one is stable.", "r²SCAN+rVV10 can choose the wrong magnetic order, or give one to a crystal that really has none."], "caution": "The crystal's structure or ground state is in some doubt; see the notes after the results.", "structure": {"cell": {"a": 6.497, "b": 8.729, "c": 8.873, "alpha": 103.27, "beta": 110.47, "gamma": 92.68}, "sites": [["Ca", "2i", 0.3641, 0.206, 0.4122], ["Cu", "1a", 0, 0, 0], ["H", "2i", 0.0682, 1.0076, 0.6852], ["H", "2i", 0.1077, 0.8347, 0.6096], ["H", "2i", 0.1664, 0.3267, 0.7251], ["H", "2i", 0.3055, 0.5807, 0.2312], ["H", "2i", 0.3355, 0.8329, 0.8753], ["C", "2i", 0.1845, 0.292, 0.0309], ["C", "2i", 0.2099, 0.4377, 0.8212], ["C", "2i", 0.229, 0.4388, 0.9823], ["C", "2i", 0.2524, 0.5792, 0.7827], ["C", "2i", 0.268, 0.5722, 0.6169], ["C", "2i", 0.2904, 0.5817, 0.1058], ["C", "2i", 0.3019, 0.7226, 0.9043], ["C", "2i", 0.3219, 0.7235, 0.0662], ["C", "2i", 0.3754, 0.8746, 0.1978], ["O", "2i", 0.0057, 0.0993, 0.3738], ["O", "2i", 0.1084, 0.161, 0.9157], ["O", "2i", 0.2151, 0.3035, 0.1795], ["O", "2i", 0.2709, 0.4392, 0.5287], ["O", "2i", 0.301, 0.9988, 0.1558], ["O", "2i", 0.2884, 0.7025, 0.578], ["O", "2i", 0.4905, 0.8829, 0.3459]], "relaxed_in": "r²SCAN+rVV10", "starting_structure": "a measured one from the Crystallography Open Database"}, "values": {"band_gap_eV": 3.58, "gap_type": "direct", "valence_top_at": "zone-boundary point k = (0.5, 0.5, −0.5)", "conduction_bottom_at": "zone-boundary point k = (0.5, 0.5, −0.5)", "least_direct_gap_eV": 3.58, "sizes_of_the_largest_moments_within_atomic_spheres_μB": {"Cu": 0.75}}, "ground_state": {"method": "r²SCAN+rVV10", "program": "dft", "energy_above_hull_meV_per_atom": 148, "band_gap_eV": 1.83, "magnetic_order": "ferromagnetic", "kind_of_order_is_decided_in_this_method": false}, "notes_on_the_results": {"notes": ["Both edges belong to the minority spin.", "The remaining notes are on the crystal's structure and ground state.", "The magnetic order is undecided, since the lowest states are too close to rank with confidence."]}, "run_times": {"this_property": ["HSE06 single point with band energies (45 atoms, 16 k-points, bands at 6 k-points, spin-polarised): 1.8 min on 16 vCPUs (AMD EPYC)."]}}